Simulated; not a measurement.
{"formula": "ScTaS4", "space_group": "C2/m", "property": "orbital make-up of the electronic states", "method": {"name": "r²SCAN+rVV10, with Löwdin's projections of the states", "program": "our DFT code", "known_error": "In our tests on 61 crystals, our DFT code and VASP agreed within 0.05 eV on a centre and 1 point on a share nine times in ten, but another choice of orbitals often changes a share by 10 to 60% of itself, and typically moves a centre by 0.1 eV, or by 0.3 for an early metal's d and 0.7 for a metal's p."}, "notes": ["Our DFT code projects the states on free atoms' orbitals, made orthogonal by Löwdin's method, and our own script averages over energy, so counts and shares are approximate.", "A shell's centre is the mean energy of the middle 80% of its filled states, over all its element's atoms, and its marks are the means around their 10% and 90% points. Its count includes its share of the bonds, so a formally empty shell has one too.", "Energies are from the valence-band top, and states are counted down to −17 eV. A shell may have gaps between its marks, so its centre is a mean and needn't be a level. Weight in a distant band can pull a mark far out, and the centre too.", "The shares of the highest filled and the lowest empty state are means over any states that are degenerate with them. Those within 0.3 eV can differ, since a flatter band nearby can outweigh that state.", "The rest of the states lies in shells that aren't named, such as most elements' outer s, or in no orbital, as between the atoms. Most metals' empty p shells aren't projected on, so their neighbours' counts and shares take in part of that weight.", "The d shell of Sc is wide enough to take in part of the neighbours' states, so its weight in the filled states can be too high.", "These states are calculated without spin–orbit coupling, which would split Ta 5d."], "caution": "The crystal's structure or ground state is in some doubt; see the notes after the results.", "values": {"filled_shells": {"Sc 3d": {"electrons_per_atom": 1.7, "centre_eV": null, "lower_mark_eV": null, "upper_mark_eV": -1.3}, "Ta 5d": {"electrons_per_atom": 3.5, "centre_eV": null, "lower_mark_eV": null, "upper_mark_eV": -2.0}, "S 3p": {"electrons_per_atom": 4.6, "centre_eV": -2.66, "lower_mark_eV": -4.5, "upper_mark_eV": -1.0}}, "shares_within_0.3_eV_of_the_valence_band_top_percent": {"S 3p": 95, "Ta 5d": 2, "Sc 3d": 1, "the rest": 2}, "shares_within_0.3_eV_of_the_conduction_band_bottom_percent": {"Ta 5d": 68, "S 3p": 21, "Sc 3d": 2, "the rest": 8}, "shares_of_the_highest_filled_state_percent": {"S 3p": 99, "the rest": 1}, "shares_of_the_lowest_empty_state_percent": {"Ta 5d": 75, "S 3p": 15, "Sc 3d": 3, "the rest": 7}}, "structure": {"cell": {"a": 13.129, "b": 3.543, "c": 6.21, "beta": 118.15}, "sites": [["Sc", "2a", 0, 0, 0], ["Ta", "2d", 0, 0.5, 0.5], ["S", "4i", 0.1239, 0, 0.7782], ["S", "4i", 0.3781, 0, 0.6947]], "relaxed_in": "r²SCAN+rVV10", "starting_structure": "a calculated one from the Alexandria database"}, "ground_state": {"method": "r²SCAN+rVV10", "program": "our DFT code", "energy_above_hull_meV_per_atom": 20, "magnetic_order": "none"}, "notes_on_the_results": {"notes": ["Part of Sc 3d lies far down, among the s bands, which pull its lower mark down to −9.8 eV, and can pull its centre too, which comes out at −3.01 eV, so neither is given as a value.", "Part of Ta 5d lies far down, among the s bands, which pull its lower mark down to −10.6 eV, and can pull its centre too, which comes out at −4.14 eV, so neither is given as a value.", "The remaining notes are on the crystal's structure and ground state.", "In r²SCAN+rVV10, a gap as narrow as this crystal's is often half the real one, or less."]}, "run_times": {"this_property": ["Our DFT code, r²SCAN+rVV10 single point with density of states (6 atoms, 486 k-points, 2,560-point k-mesh for the density of states): 21 s on 16 vCPUs (AMD EPYC)."]}}